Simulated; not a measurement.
{"formula": "InAlSb2", "space_group": "P-4m2", "property": "piezoelectric response", "method": {"name": "r²SCAN+rVV10, from the Berry phases and stresses of strained cells, the Born charges and the vibrations at Γ, at 0 K, with the response to a field in r²SCAN", "program": "dft", "known_error": "In our tests of r²SCAN on three crystals like wurtzite, d₃₃ was 2 to 20% from the measured one, and a soft crystal's coefficients, or those whose electrons' and atoms' parts largely cancel, can be much further off."}, "notes": ["The coefficients are the independent ones of one domain, in Voigt's notation, with x along a and y in the plane of a and b. e is for a held strain, and d for a free crystal.", "The values leave out spin–orbit coupling.", "The remaining notes are on the crystal's structure and ground state.", "Without spin–orbit coupling, a narrow gap in r²SCAN+rVV10 of a compound of Sb, Te, Hg or Tl can be too wide as well as too narrow.", "With spin–orbit coupling a gap in r²SCAN+rVV10 is usually too narrow, so it needn't be nearer the real one than the gap without."], "caution": "Some of these results are doubtful; see the notes after them.", "structure": {"cell": {"a": 4.476, "c": 6.34}, "sites": [["In", "1a", 0, 0, 0], ["Al", "1c", 0.5, 0.5, 0.5], ["Sb", "2g", 0, 0.5, 0.2669]], "relaxed_in": "r²SCAN+rVV10", "starting_structure": "a calculated one from the Materials Project"}, "values": {"largest_longitudinal_e_C_per_m2": 0.1, "largest_longitudinal_d_pC_per_N": 1.4, "largest_shear_d_pC_per_N": 2.5, "size_of_hydrostatic_d_pC_per_N": 0.0, "largest_longitudinal_g_mV_m_per_N": 11.7, "largest_thickness_coupling_k2_percent": 0.1, "largest_shear_thickness_coupling_k2_percent": 0.2, "largest_clamped_film_e31f_C_per_m2": 0.09, "largest_harvesting_figure_GPa": 0.1, "e_C_per_m2": {"e15": 0.09, "e31": 0.08}, "d_pC_per_N": {"d15": 2.5, "d31": 1.2}, "elastic_constants_GPa": {"C11": 93.0, "C12": 23.1, "C13": 39.5, "C33": 75.0, "C44": 34.4, "C66": 18.3}}, "ground_state": {"method": "r²SCAN+rVV10", "program": "dft", "energy_above_hull_meV_per_atom": 8, "magnetic_order": "none"}, "notes_on_the_results": {"notes": ["The longitudinal e is largest in size along (x, y, z) = (0.82, 0.00, 0.58), at +0.10 C/m². Of that, +0.73 comes from the electrons with the atoms held, and −0.63 from the atoms' shifts.", "A plate's most nearly longitudinal thickness vibration has a coupling k² of up to 0.1%, with the plate's normal along (x, y, z) = (0.81, 0.00, 0.58). Along it, the static permittivity with the cell held is 13.7, and the stiffness against stretching is 98 GPa. A shear thickness vibration's k² is up to 0.2%, with the normal along a. Its motion is along (x, y, z) = (0.00, 0.00, 1.00), with an e of 0.09 C/m² in size and a stiffness at zero field of 34.4 GPa. The static permittivity along that normal is 13.8.", "In a film that its substrate holds in the plane, the transverse coefficient e₃₁,f, which is the charge on its faces for a stretch in the plane, is up to 0.09 C/m² in size, with the film's normal along the lattice's [110]. With that normal, e₃₁,f is −0.09 C/m² for a stretch along (x, y, z) = (−0.50, 0.50, 0.71), against +0.09 for one across that. Of the −0.09, −0.64 comes from the electrons with the atoms held, and +0.55 from the atoms' shifts. The harvesting figure e₃₁,f²/ε is up to 0.1 GPa, with the normal along the lattice's [110], where the film's relative permittivity is 13.8.", "In size, the largest longitudinal d is 1.4 pC/N, along (x, y, z) = (0.82, 0.00, 0.58). The largest voltage coefficient g of a plate with electrodes on its faces, which is d over the free crystal's permittivity, both along its normal, is 11.7 mV m/N, along (x, y, z) = (0.81, 0.00, 0.58). The largest shear coefficient of any cut is 2.5 pC/N in size, with the field along a, and the shear in a plane that contains the field. The crystal isn't polar, so an equal pressure on all sides gives no polarisation.", "The electrons' and the atoms' parts largely cancel, so e and the figures that follow from it are rough.", "The remaining notes are on the crystal's structure and ground state.", "The crystal lies 8 meV per atom above another structure of this formula, one from Alexandria in space group I-42d."]}, "run_times": {"this_property": ["r²SCAN+rVV10 finite-difference Γ-point phonons with their ground state (4 atoms, 245 k-points): 20 s on 16 vCPUs (AMD EPYC).", "r²SCAN DFPT permittivity and Born charges with their ground state (4 atoms, 245 k-points, 245-point k-mesh for the density and further k-points of its own for the field's response): 38 s on 4 vCPUs (Intel Xeon).", "r²SCAN+rVV10 single point with Berry-phase polarisation, 5 runs (4 atoms, 384 k-points): 23 to 41 s each on 4 vCPUs (AMD EPYC), summing to 2.6 min.", "Together these used 18 vCPU-minutes."]}}